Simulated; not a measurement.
{"formula": "Ca(BH4)2", "space_group": "Fddd", "property": "infrared spectrum", "method": {"name": "r²SCAN, from the harmonic vibrations at Γ and the Born charges", "program": "dft", "known_error": "In our tests of r²SCAN on 200 measured infrared and Raman lines of 41 crystals, half of the frequencies were within 1.6% and nine in ten within 7%, soft ones worst, but no intensity was compared with a measurement."}, "notes": ["By symmetry, the optical modes are 7Ag + 8B1g + 9B2g + 9B3g, seen in Raman spectra alone; 7B1u + 8B2u + 8B3u, seen in infrared spectra alone; and 7Au, seen in neither.", "Only a few kinds of bond are examined in naming a mode's motion, so it may also stretch others.", "The lines are at their harmonic, transverse frequencies, and a negative one is imaginary. Stability away from Γ wasn't calculated. Intensities are areas, averaged over directions and for a mole of the formula as it's written. A relative one has the largest as 100, and is null where symmetry forbids the line. Brackets give the direction of the field that is absorbed. Only the main shares of the kinetic energy are given.", "The remaining notes are on the crystal's structure and ground state.", "The gap in r²SCAN is typically 20 to 30% too narrow, by our tests."], "caution": "Some of these results are doubtful; see the notes after them.", "values": {"infrared_active_lines": 23, "strongest_line_cm-1": 2447, "its_intensity_km_per_mol": 918, "total_intensity_km_per_mol": 4193, "highest_polar_longitudinal_frequency_cm-1": 2482, "lines": [{"frequency_cm-1": -44, "symmetry": "B2g", "relative_intensity": null, "raman_active": true, "kinetic_energy": "H 48%, B 47%", "motion": "shifts BH₄ groups"}, {"frequency_cm-1": 92, "symmetry": "B2u (∥ b)", "relative_intensity": 3, "raman_active": false, "kinetic_energy": "H 64%, B 29%"}, {"frequency_cm-1": 106, "symmetry": "B3g", "relative_intensity": null, "raman_active": true, "kinetic_energy": "Ca 61%, B 29%"}, {"frequency_cm-1": 117, "symmetry": "B2g", "relative_intensity": null, "raman_active": true, "kinetic_energy": "Ca 86%"}, {"frequency_cm-1": 170, "symmetry": "B3g", "relative_intensity": null, "raman_active": true, "kinetic_energy": "B 44%, Ca 28%, H 27%", "motion": "shifts BH₄ groups"}, {"frequency_cm-1": 177, "symmetry": "B1g", "relative_intensity": null, "raman_active": true, "kinetic_energy": "Ca 93%"}, {"frequency_cm-1": 182, "symmetry": "B3u (∥ a)", "relative_intensity": 4, "raman_active": false, "kinetic_energy": "B 52%, H 29%, Ca 19%", "motion": "shifts BH₄ groups"}, {"frequency_cm-1": 205, "symmetry": "B2u (∥ b)", "relative_intensity": 18, "raman_active": false, "kinetic_energy": "H 45%, B 30%, Ca 26%"}, {"frequency_cm-1": 229, "symmetry": "B1u (∥ c)", "relative_intensity": 31, "raman_active": false, "kinetic_energy": "B 43%, Ca 42%", "motion": "shifts BH₄ groups"}, {"frequency_cm-1": 237, "symmetry": "Ag", "relative_intensity": null, "raman_active": true, "kinetic_energy": "B 75%, H 25%", "motion": "shifts BH₄ groups"}, {"frequency_cm-1": 251, "symmetry": "B3u (∥ a)", "relative_intensity": 8, "raman_active": false, "kinetic_energy": "H 67%, B 31%", "motion": "turns BH₄ groups"}, {"frequency_cm-1": 270, "symmetry": "B1g", "relative_intensity": null, "raman_active": true, "kinetic_energy": "B 71%, H 23%", "motion": "shifts BH₄ groups"}, {"frequency_cm-1": 272, "symmetry": "Au", "relative_intensity": null, "raman_active": false, "kinetic_energy": "B 73%, H 27%", "motion": "shifts BH₄ groups"}, {"frequency_cm-1": 293, "symmetry": "B3g", "relative_intensity": null, "raman_active": true, "kinetic_energy": "B 64%, H 33%", "motion": "shifts BH₄ groups"}, {"frequency_cm-1": 312, "symmetry": "B3g", "relative_intensity": null, "raman_active": true, "kinetic_energy": "H 90%", "motion": "turns BH₄ groups"}, {"frequency_cm-1": 317, "symmetry": "B3u (∥ a)", "relative_intensity": 15, "raman_active": false, "kinetic_energy": "H 46%, B 34%, Ca 19%"}, {"frequency_cm-1": 326, "symmetry": "B2g", "relative_intensity": null, "raman_active": true, "kinetic_energy": "B 63%, H 29%", "motion": "shifts BH₄ groups"}, {"frequency_cm-1": 328, "symmetry": "B2u (∥ b)", "relative_intensity": 18, "raman_active": false, "kinetic_energy": "B 61%, H 30%", "motion": "shifts BH₄ groups"}, {"frequency_cm-1": 371, "symmetry": "B2g", "relative_intensity": null, "raman_active": true, "kinetic_energy": "H 70%, B 30%", "motion": "turns BH₄ groups"}, {"frequency_cm-1": 408, "symmetry": "Au", "relative_intensity": null, "raman_active": false, "kinetic_energy": "H 96%", "motion": "turns BH₄ groups"}, {"frequency_cm-1": 443, "symmetry": "B1u (∥ c)", "relative_intensity": 0, "raman_active": false, "kinetic_energy": "H 99%", "motion": "turns BH₄ groups"}, {"frequency_cm-1": 507, "symmetry": "B1g", "relative_intensity": null, "raman_active": true, "kinetic_energy": "H 99%", "motion": "turns BH₄ groups"}, {"frequency_cm-1": 526, "symmetry": "Ag", "relative_intensity": null, "raman_active": true, "kinetic_energy": "H 100%", "motion": "turns BH₄ groups"}, {"frequency_cm-1": 531, "symmetry": "B3u (∥ a)", "relative_intensity": 2, "raman_active": false, "kinetic_energy": "H 95%", "motion": "turns BH₄ groups"}, {"frequency_cm-1": 564, "symmetry": "B3g", "relative_intensity": null, "raman_active": true, "kinetic_energy": "H 87%", "motion": "turns BH₄ groups"}, {"frequency_cm-1": 569, "symmetry": "B2u (∥ b)", "relative_intensity": 1, "raman_active": false, "kinetic_energy": "H 99%", "motion": "turns BH₄ groups"}, {"frequency_cm-1": 582, "symmetry": "B2g", "relative_intensity": null, "raman_active": true, "kinetic_energy": "H 97%", "motion": "turns BH₄ groups"}, {"frequency_cm-1": 1065, "symmetry": "B3u (∥ a)", "relative_intensity": 1, "raman_active": false, "kinetic_energy": "H 84%, B 16%", "motion": "bends BH₄ groups"}, {"frequency_cm-1": 1071, "symmetry": "B2u (∥ b)", "relative_intensity": 6, "raman_active": false, "kinetic_energy": "H 83%, B 17%", "motion": "bends BH₄ groups"}, {"frequency_cm-1": 1078, "symmetry": "B2g", "relative_intensity": null, "raman_active": true, "kinetic_energy": "H 85%, B 15%", "motion": "bends BH₄ groups"}, {"frequency_cm-1": 1086, "symmetry": "B3g", "relative_intensity": null, "raman_active": true, "kinetic_energy": "H 85%", "motion": "bends BH₄ groups"}, {"frequency_cm-1": 1108, "symmetry": "B1u (∥ c)", "relative_intensity": 7, "raman_active": false, "kinetic_energy": "H 88%", "motion": "bends BH₄ groups"}, {"frequency_cm-1": 1113, "symmetry": "B1g", "relative_intensity": null, "raman_active": true, "kinetic_energy": "H 88%", "motion": "bends BH₄ groups"}, {"frequency_cm-1": 1121, "symmetry": "Ag", "relative_intensity": null, "raman_active": true, "kinetic_energy": "H 88%", "motion": "bends BH₄ groups"}, {"frequency_cm-1": 1122, "symmetry": "Au", "relative_intensity": null, "raman_active": false, "kinetic_energy": "H 89%", "motion": "bends BH₄ groups"}, {"frequency_cm-1": 1212, "symmetry": "B3u (∥ a)", "relative_intensity": 26, "raman_active": false, "kinetic_energy": "H 86%", "motion": "bends BH₄ groups"}, {"frequency_cm-1": 1217, "symmetry": "B2u (∥ b)", "relative_intensity": 17, "raman_active": false, "kinetic_energy": "H 87%", "motion": "bends BH₄ groups"}, {"frequency_cm-1": 1220, "symmetry": "B3g", "relative_intensity": null, "raman_active": true, "kinetic_energy": "H 86%", "motion": "bends BH₄ groups"}, {"frequency_cm-1": 1222, "symmetry": "B2g", "relative_intensity": null, "raman_active": true, "kinetic_energy": "H 87%", "motion": "bends BH₄ groups"}, {"frequency_cm-1": 1235, "symmetry": "B1u (∥ c)", "relative_intensity": 8, "raman_active": false, "kinetic_energy": "H 97%", "motion": "bends BH₄ groups"}, {"frequency_cm-1": 1245, "symmetry": "Au", "relative_intensity": null, "raman_active": false, "kinetic_energy": "H 97%", "motion": "bends BH₄ groups"}, {"frequency_cm-1": 1247, "symmetry": "Ag", "relative_intensity": null, "raman_active": true, "kinetic_energy": "H 97%", "motion": "bends BH₄ groups"}, {"frequency_cm-1": 1249, "symmetry": "B1g", "relative_intensity": null, "raman_active": true, "kinetic_energy": "H 97%", "motion": "bends BH₄ groups"}, {"frequency_cm-1": 1331, "symmetry": "B1u (∥ c)", "relative_intensity": 7, "raman_active": false, "kinetic_energy": "H 100%", "motion": "bends BH₄ groups"}, {"frequency_cm-1": 1331, "symmetry": "B1g", "relative_intensity": null, "raman_active": true, "kinetic_energy": "H 100%", "motion": "bends BH₄ groups"}, {"frequency_cm-1": 1333, "symmetry": "Au", "relative_intensity": null, "raman_active": false, "kinetic_energy": "H 100%", "motion": "bends BH₄ groups"}, {"frequency_cm-1": 1336, "symmetry": "Ag", "relative_intensity": null, "raman_active": true, "kinetic_energy": "H 100%", "motion": "bends BH₄ groups"}, {"frequency_cm-1": 2348, "symmetry": "Au", "relative_intensity": null, "raman_active": false, "kinetic_energy": "H 98%", "motion": "stretches B–H"}, {"frequency_cm-1": 2351, "symmetry": "B1u (∥ c)", "relative_intensity": 40, "raman_active": false, "kinetic_energy": "H 97%", "motion": "stretches B–H"}, {"frequency_cm-1": 2354, "symmetry": "B1g", "relative_intensity": null, "raman_active": true, "kinetic_energy": "H 99%", "motion": "stretches B–H"}, {"frequency_cm-1": 2354, "symmetry": "Ag", "relative_intensity": null, "raman_active": true, "kinetic_energy": "H 98%", "motion": "stretches B–H"}, {"frequency_cm-1": 2365, "symmetry": "B3u (∥ a)", "relative_intensity": 81, "raman_active": false, "kinetic_energy": "H 91%", "motion": "stretches B–H antisymmetrically"}, {"frequency_cm-1": 2386, "symmetry": "B2u (∥ b)", "relative_intensity": 11, "raman_active": false, "kinetic_energy": "H 91%", "motion": "stretches B–H antisymmetrically"}, {"frequency_cm-1": 2390, "symmetry": "B3g", "relative_intensity": null, "raman_active": true, "kinetic_energy": "H 91%", "motion": "stretches B–H antisymmetrically"}, {"frequency_cm-1": 2399, "symmetry": "B2g", "relative_intensity": null, "raman_active": true, "kinetic_energy": "H 91%", "motion": "stretches B–H antisymmetrically"}, {"frequency_cm-1": 2429, "symmetry": "B1u (∥ c)", "relative_intensity": 51, "raman_active": false, "kinetic_energy": "H 93%", "motion": "stretches B–H"}, {"frequency_cm-1": 2445, "symmetry": "Ag", "relative_intensity": null, "raman_active": true, "kinetic_energy": "H 93%", "motion": "stretches B–H"}, {"frequency_cm-1": 2447, "symmetry": "B2u (∥ b)", "relative_intensity": 100, "raman_active": false, "kinetic_energy": "H 90%", "motion": "stretches B–H antisymmetrically"}, {"frequency_cm-1": 2455, "symmetry": "B1g", "relative_intensity": null, "raman_active": true, "kinetic_energy": "H 92%", "motion": "stretches B–H antisymmetrically"}, {"frequency_cm-1": 2455, "symmetry": "Au", "relative_intensity": null, "raman_active": false, "kinetic_energy": "H 93%", "motion": "stretches B–H antisymmetrically"}, {"frequency_cm-1": 2457, "symmetry": "B2g", "relative_intensity": null, "raman_active": true, "kinetic_energy": "H 90%", "motion": "stretches B–H antisymmetrically"}, {"frequency_cm-1": 2466, "symmetry": "B3g", "relative_intensity": null, "raman_active": true, "kinetic_energy": "H 90%", "motion": "stretches B–H antisymmetrically"}, {"frequency_cm-1": 2471, "symmetry": "B3u (∥ a)", "relative_intensity": 1, "raman_active": false, "kinetic_energy": "H 90%", "motion": "stretches B–H antisymmetrically"}]}, "structure": {"origin_choice": 2, "cell": {"a": 7.356, "b": 8.741, "c": 12.969}, "sites": [["Ca", "8a", 0.125, 0.125, 0.125], ["B", "16g", 0.125, 0.125, 0.3487], ["H", "32h", 0.0118, 0.3779, 0.5449], ["H", "32h", 0.1109, 0.0125, 0.4031]], "relaxed_in": "r²SCAN", "starting_structure": "a calculated one from the Materials Project"}, "ground_state": {"method": "r²SCAN", "program": "dft", "energy_above_hull_meV_per_atom": 0, "magnetic_order": "none"}, "notes_on_the_results": {"notes": ["The second strongest line, at 2365 cm⁻¹, is 81% as strong as the strongest, so a small error could make them change places.", "The Born charges, as means over directions and each element's atoms, are 2.26 for Ca, 0.21 for B and −0.34 for H. A line's dipole needn't follow from the mean Born charges, since their principal values run from −0.66 to −0.11 for H.", "The lowest vibration at Γ, at 44i cm⁻¹, is too near zero to tell whether the crystal would distort."]}, "run_times": {"this_property": ["r²SCAN DFPT Γ-point phonons, permittivity and Born charges with their ground state (22 atoms, 45 k-points, further k-points of its own for the field's response): 36 s on 16 vCPUs (Intel Xeon)."]}}